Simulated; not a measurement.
{"formula": "Sc2MgIr4In", "space_group": "P4/mmm", "property": "Bader charges", "method": {"name": "r²SCAN, with Bader's analysis of the density", "program": "our DFT code", "known_error": "In our tests on over 100 crystals, our DFT code's and VASP's mean charges of an element differed by 0.01 e in the median, and by about 0.3 e at most, in perchlorates, where our DFT code's match a calculation with all the electrons."}, "notes": ["A Bader charge is not an oxidation state: in a salt it's usually smaller, and in an alloy it also counts how the atoms share the space.", "Our own script averages the atoms' charges, and gives any maximum of the density on a bond between two like atoms of a non-metal or metalloid to those atoms.", "Electrons between the atoms, as in an electride, count as an atom's unless the density has a maximum there.", "The values leave out spin–orbit coupling."], "structure": {"cell": {"a": 4.501, "c": 6.36}, "sites": [["Sc", "1a", 0, 0, 0], ["Sc", "1d", 0.5, 0.5, 0.5], ["Mg", "1b", 0, 0, 0.5], ["Ir", "4i", 0, 0.5, 0.2551], ["In", "1c", 0.5, 0.5, 0]], "relaxed_in": "r²SCAN", "starting_structure": "a calculated one from the Open Quantum Materials Database"}, "values": {"mean_charges_e": {"Sc": 1.64, "Mg": 1.62, "Ir": -1.41, "In": 0.74}, "mean_basin_volumes_Å3": {"Sc": 9.2, "Mg": 5.0, "Ir": 22.8, "In": 14.1}}, "ground_state": {"method": "r²SCAN", "program": "our DFT code", "energy_above_hull_meV_per_atom": 1, "magnetic_order": "none"}, "run_times": {"this_property": ["Our DFT code, r²SCAN single point with Bader charges (8 atoms, 640 k-points): 19 s on 4 vCPUs (AMD EPYC)."]}}